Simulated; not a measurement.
{"material": "amorphous Zr₅₀B₃₁Al₁₉", "nominal_atomic_percent": {"Al": 19.0, "B": 31.0, "Zr": 50.0}, "how_its_cells_were_made": "The learned potential PET-MAD-S 1.6 cooled 6 melts of about 100 atoms (starting temperature 3600 to 3900 K) at 99 to 110 K/ps, with its pressure corrected to DFT's, to 45% of their starting temperature, and then to 300 K in a few ps. VASP, in r²SCAN at one k-point, without spin, then relaxed each glass's atoms and volume at 0 K. So fast a quench leaves more disorder than a real glass has, and the composition may really crystallise or unmix.", "cells": 6, "density": {"method": "The volume that VASP's r²SCAN gave after the learned potential's quench.", "known_error": "Against 31 measured amorphous metals it was 3% high on average, and its root-mean-square error in a change was 9%.", "g_per_cm3": 5.44}, "resistivity": {"method": "Calculated by the Kubo–Greenwood formula, in r²SCAN without spin, by our plane-wave PAW DFT code, at 500 eV on a shifted 3×3×3 mesh. The formula's delta function is broadened to a half-width of 0.1 eV at 1/e of its height. The cells' conductivities are averaged over the axes and then over the cells. The structure is VASP's relaxed one, with no thermal motion, so the temperature enters only by the Fermi function. Spin–orbit coupling, localisation beyond the cell, and a real sample's impurities, voids and surfaces are left out.", "known_error": "It narrowly missed our bar on 93 measured amorphous metals with under 40% of Mn, Fe and Co. It was about 10% low on average, and the root-mean-square error of the logarithm was 26% (32% among films), against 53% for one constant. By a split made afterwards, the 71 that are based on transition metals give 21% against 28%, with 83% of clearly different pairs in the right order, where our bar is 85%. All ten that measure over 300 µΩ cm came out at 0.4 to 0.7 of that. Only one of the 93 held nitrogen, and none was a boride or phosphide of an early transition metal.", "numerical_tests": "In tests on other cells, a 4×4×4 mesh moved seven resistivities by −2 to +7%. In PBEsol, 200 atoms moved three glasses' by about 1%, and raised a better conductor's by 19%. Our own sum on VASP's matrix elements agreed within 3% in three cells, in r²SCAN and PBEsol.", "cautions": ["Some of these results are doubtful; see the notes after them."], "at_300_k_microohm_cm": 226.0, "its_standard_error_over_the_cells": 4.0, "by_cell_microohm_cm": {"1": 238.0, "2": 219.0, "3": 239.0, "4": 218.0, "5": 219.0, "6": 227.0}, "at_other_broadenings_microohm_cm": {"0.05 eV": 234.0, "0.2 eV": 214.0, "0.4 eV": 202.0}, "notes_on_the_results": {"cautions": ["In cells 1, 2, 4, 5 and 6, the program found no broadening at which the conductivity is level at 300 K.", "The ten checked alloys that were calculated at over 200 µΩ cm came out at 0.5 to 1.4 of their measured values, and mostly too low."]}}, "thermal_conductivity": {"method": "The electrons' part is from the same Kubo–Greenwood sums, in r²SCAN without spin, by our plane-wave PAW DFT code. The vibrations' part is by the harmonic theory of Allen and Feldman, in r²SCAN without spin, by our plane-wave PAW DFT code. That relaxed the atoms of cells 1 and 2 again, and found the force constants by perturbation theory, at 500 eV and Γ with the levels smeared by 0.2 eV. They were interpolated to 4×4×4 wavevectors, and the theory's delta function was given a standard deviation of 0.7 meV. The structure is frozen at every temperature. Anharmonicity and the long free paths of sound waves are left out.", "known_error": "It failed our check on 17 totals from laboratories, with a root-mean-square error of the logarithm of 44%, against 42% for a guess from one resistivity for all. Without one paper's three Fe–Sn films, whose values are indirect, those are 27 and 39%. By a split made afterwards, the seven non-magnetic ones, all bulk glasses of Zr or Pd, give 9 and 15%, but are too few to judge by. The electrons' part has the resistivity's error. In five non-magnetic glasses the vibrations' part was 0.4 to 0.8 of what the measured total leaves after the Wiedemann–Franz law. Only room temperature was compared.", "total_at_300_k_w_per_m_k": 3.81, "electrons_part_at_300_k_w_per_m_k": 3.3, "their_lorenz_number_v2_per_k2": 2.49e-08, "vibrations_part_at_300_k_w_per_m_k": 0.52, "total_by_temperature_w_per_m_k": {"100 K": 1.47, "150 K": 2.08, "200 K": 2.66, "250 K": 3.23, "300 K": 3.81, "400 K": 4.99, "500 K": 6.18, "600 K": 7.39}}, "thermopower": {"method": "The same Kubo–Greenwood sums, in r²SCAN without spin, by our plane-wave PAW DFT code.", "known_error": "It isn't converged in the mesh or the broadening, and halving or doubling that flipped its sign in about a third of 270 alloys. In three papers' nine glasses, eight of them based on Ca or Ga, its sign was right, and its root-mean-square error was 4 µV/K, against 6 for guessing zero. It didn't follow their changes with composition.", "at_300_k_microvolt_per_k": 0.9, "its_standard_error_over_the_cells": 1.0, "at_other_broadenings_microvolt_per_k": {"0.05 eV": 1.1, "0.2 eV": 0.3}}, "density_of_states": {"method": "Our sums over the same levels, in r²SCAN without spin, by our plane-wave PAW DFT code, each broadened by exp(−x²/s²) with s = 0.15 eV, and counting both spins.", "known_error": "It wasn't checked against measurements. A measured Sommerfeld coefficient is larger than the bare one, by the electrons' coupling to vibrations and spins.", "at_the_fermi_level_per_ev_and_atom": 0.55, "bare_sommerfeld_coefficient_mj_per_k2_and_mole_of_atoms": 1.3, "by_depth_below_the_fermi_level_per_ev_and_atom": {"0.5 eV": 0.68, "1 eV": 0.72, "1.5 eV": 0.7, "2 eV": 0.7, "2.5 eV": 0.63, "3 eV": 0.5, "3.5 eV": 0.4, "4 eV": 0.34, "4.5 eV": 0.25, "5 eV": 0.23, "5.5 eV": 0.23, "6 eV": 0.18, "6.5 eV": 0.14, "7 eV": 0.19, "7.5 eV": 0.12, "8 eV": 0.13}}, "thermodynamics": {"method": "Our harmonic sums over the modes of cells 1 and 2, in r²SCAN without spin, by our plane-wave PAW DFT code, at constant volume and with no part for electrons or spins.", "known_error": "They weren't checked against measurements. They leave out anharmonicity, expansion, the glass transition and the configurational entropy.", "heat_capacity_j_per_g_k": {"100 K": 0.202, "150 K": 0.279, "200 K": 0.329, "250 K": 0.362, "300 K": 0.385, "400 K": 0.413, "500 K": 0.428, "600 K": 0.437}, "vibrational_entropy_at_300_k_j_per_k_and_mole_of_atoms": 25.1, "zero_point_energy_mev_per_atom": 52.9}, "run_times": ["r²SCAN ground state and Kubo–Greenwood sums in our DFT code, 6 runs (100 atoms): 131 to 147 s each on 16 vCPUs (AMD EPYC).", "r²SCAN relaxation, perturbation theory and Allen–Feldman sums in our DFT code, 2 runs (100 atoms): 463 to 494 s each on 16 vCPUs (AMD EPYC)."]}